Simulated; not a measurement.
{"formula": "RuAuZn2", "space_group": "P4/mmm", "property": "electric field gradients and quadrupole couplings", "method": {"name": "r²SCAN", "program": "dft", "known_error": "These runs use the DFT code's usual PAW data, as the ground state did."}, "notes": ["The gradients are for atoms at rest. Vzz is the tensor's principal value of largest size. A coupling is the size of eQVzz/h, for the isotope's tabulated quadrupole moment Q (Stone, IAEA, INDC(NDS)-0833, 2021).", "Spin–orbit coupling is left out, which can move the gradients at and beside Au. In our tests it moved some heavy elements' by next to nothing, and Bi's in Bi₂Se₃ by over half.", "The gradients are those of the magnetic state, whose order, uneven filling of the orbitals or slight distortion can give a site a gradient or an asymmetry that the structure's symmetry forbids. Where it makes a site's atoms differ, the largest is given. An NQR line leaves out the hyperfine field of that order, which would split it."], "caution": "Some of these results are doubtful; see the notes after them.", "values": {"sites": {"Ru": {"Vzz_1e21_V_per_m2": 1.99, "asymmetry": 0.0, "isotope": "101Ru", "quadrupole_coupling_size_MHz": 22.2, "highest_NQR_line_MHz": 6.65}, "Au": {"Vzz_1e21_V_per_m2": -22.6, "asymmetry": 0.0, "Vzz_axis": "along c (towards a neighbouring Ru)", "isotope": "197Au", "quadrupole_coupling_size_MHz": 298, "highest_NQR_line_MHz": 149}, "Zn": {"Vzz_1e21_V_per_m2": 2.2, "asymmetry": 0.0, "isotope": "67Zn", "quadrupole_coupling_size_MHz": 6.49, "highest_NQR_line_MHz": 1.95}}}, "structure": {"cell": {"a": 3.125, "c": 5.898}, "sites": [["Ru", "1a", 0, 0, 0], ["Au", "1b", 0, 0, 0.5], ["Zn", "2h", 0.5, 0.5, 0.2291]], "relaxed_in": "r²SCAN", "starting_structure": "a calculated one from the Alexandria database"}, "ground_state": {"method": "r²SCAN", "program": "dft", "energy_above_hull_meV_per_atom": 67, "magnetic_order": "ferromagnetic", "kind_of_order_is_decided_in_this_method": false}, "notes_on_the_results": {"notes": ["By Löwdin's projections in the DFT code, Au's d orbitals hold 9.77 electrons, and dxy + dx²−y² − (dxz + dyz)/2 − dz² is +0.03, with z along the axis of Vzz. These counts move charge from anions to cations, so they compare only between sites with like neighbours, and to about 0.03 electron. A positive imbalance makes Vzz more positive, but uneven p orbitals, which aren't counted, often outweigh it.", "The gradient at Au is less sure than the known error says. Those of linear gold(I) were 11 to 38% too small, and those of square-planar gold(III) up to 1.9 mm/s off, most of all where the measured one is near zero.", "At Ru and Zn, a coarser mesh of k-points may change the gradient by up to a quarter, or by 0.04 × 10²¹ V/m² where it is small.", "The remaining notes are on the crystal's structure and ground state.", "Another structure of this formula, one from Alexandria in space group P4/mmm too but with its atoms arranged differently, lies 61 meV per atom below the crystal.", "The magnetic order is undecided, since the lowest states are too close to rank with confidence. DFT often gives a metal weak moments that the real one lacks, so this one's may not be real."]}, "run_times": {"this_property": ["r²SCAN single point with electric field gradients (4 atoms, 16,848 k-points, spin-polarised): 97 s on 16 vCPUs (Intel Xeon).", "r²SCAN single point with electric field gradients on a coarser k-mesh as a check (4 atoms, 6,776 k-points, spin-polarised): 81 s on 4 vCPUs (Intel Xeon).", "r²SCAN single point (4 atoms, 3,584 k-points, spin-polarised): 1.9 min on 4 vCPUs (Intel Xeon).", "Together these used 39 vCPU-minutes."]}}